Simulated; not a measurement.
{"formula": "TlInP2Se6", "space_group": "P-1", "property": "the gap and the moments in a hybrid functional", "method": {"name": "a hybrid functional, starting from the crystal as relaxed in r²SCAN+rVV10", "program": "dft", "settings": {"hybrid": "PBE0"}, "run_in": "PBE0", "as_run": ["The DFT code calculated the crystal as relaxed in r²SCAN+rVV10, with no atom moved, in PBE0, which has 25% exact exchange at every range, with the rest of exchange and correlation from PBE."], "in_general": "Bands and any moments are made self-consistent in the hybrid from the ground state's magnetic order, with atoms held and without spin–orbit coupling. The less a crystal screens, the more exact exchange it needs. In our tests against 125 nonmagnetic solids' measured gaps, HSE06 was mostly nearer where PBE0 gave under 5 eV, which averaged 0.5 too wide. PBE0 was nearer above. Beyond 6.5 eV both fell short. The DFT code gives the levels and the moments, and our own scripts find the band edges among them.", "caveats": ["Spin–orbit coupling, which is left out, may narrow this gap. In our tests on 202 insulators with thallium, pooled over methods from PBE and r²SCAN to hybrids and G₀W₀, it took 0.15 eV off the gap in the median, and up to 1.0."]}, "notes": ["The DFT code calculated the crystal as relaxed in r²SCAN+rVV10, with no atom moved, in PBE0, which has 25% exact exchange at every range, with the rest of exchange and correlation from PBE."], "structure": {"cell": {"a": 6.47, "b": 7.585, "c": 12.169, "alpha": 100.61, "beta": 93.65, "gamma": 113.3}, "sites": [["Tl", "2i", 0.185, 0.3244, 0.0385], ["In", "2i", 0.293, 0.0689, 0.5919], ["P", "2i", 0.0689, 0.6562, 0.2958], ["P", "2i", 0.1996, 0.9485, 0.2458], ["Se", "2i", 0.0545, 0.2848, 0.5383], ["Se", "2i", 0.0944, 0.9788, 0.7758], ["Se", "2i", 0.2003, 0.5556, 0.8321], ["Se", "2i", 0.3292, 0.9146, 0.0897], ["Se", "2i", 0.3585, 0.5775, 0.3152], ["Se", "2i", 0.4685, 0.1587, 0.3898]], "relaxed_in": "r²SCAN+rVV10", "starting_structure": "a measured one from the Crystallography Open Database"}, "values": {"band_gap_by_PBE0_in_eV": 2.8}, "notes_on_the_results": {"notes": ["Band gap (PBE0): 2.80 eV, indirect, from the zone-boundary point k = (0, 0.5, 0) to a point near k = (0, −0.09, 0.4). The least direct gap is 3.02 eV, at a point near k = (−0.46, 0.35, 0.39). Spin–orbit coupling, which is left out, may narrow this gap. In our tests on 202 insulators with thallium, pooled over methods from PBE and r²SCAN to hybrids and G₀W₀, it took 0.15 eV off the gap in the median, and up to 1.0. r²SCAN+rVV10's own gap is 1.77 eV, from a point near k = (0.43, −0.39, 0.52) to a point near k = (0, −0.09, 0.4), and its least direct gap is 1.86 eV. Here k is in the reciprocal axes of the conventional cell."]}, "run_times": {"this_calculation": ["PBE0 single point with band energies (20 atoms, 18 k-points, bands at 14 k-points): 60 s on 32 vCPUs (AMD EPYC)."]}}